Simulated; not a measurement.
{"formula": "LaCeCu2Bi2Sb2", "space_group": "P4mm", "property": "magnetic ground state among collinear orders", "method": {"name": "r²SCAN+rVV10", "program": "dft", "known_error": "On compounds of Ce, Yb and the actinides in our tests, it told rightly whether a magnet has a net moment or is an antiferromagnet in 29 of 41, and gave moments to 30 of 43 that have no magnetic order. Its competing phases and elements may have used any of our builds. Put on one zero, their energies agreed within 0.13 meV per atom in nine of ten, but about one magnetic run in fifty ended in another state."}, "notes": ["The moments are spins alone, and a site's is that within a sphere whose radius is about 0.4 of its atom's shortest bond.", "The values with spin–orbit coupling rest on a further run, with no atom moved and the spins started along c. All the others leave it out. A small change in Ce's spin doesn't show that the coupling matters little.", "r²SCAN leaves the 4f electron of trivalent Ce at the Fermi level, which can make an insulator a metal. A partly filled 4f shell has several states in r²SCAN, and a calculation can end in one that is up to 0.1 eV per atom above the lowest.", "r²SCAN+rVV10 can give a metal moments that are too large, or that the real one lacks, and can choose the wrong order.", "The moment on Ce is the spin alone, without the orbital moment, which opposes the spin and is usually larger."], "caution": "Some of these results are doubtful; see the notes after them.", "structure": {"cell": {"a": 4.478, "c": 10.058}, "sites": [["La", "1a", 0, 0, 0], ["Ce", "1b", 0.5, 0.5, 0.472], ["Cu", "2c", 0.5, 0, 0.2404], ["Bi", "2c", 0.5, 0, 0.7335], ["Sb", "1a", 0, 0, 0.3848], ["Sb", "1b", 0.5, 0.5, 0.0971]], "relaxed_in": "r²SCAN+rVV10", "starting_structure": "a calculated one from the Open Quantum Materials Database"}, "values": {"magnetic_order": "antiferromagnetic", "kind_of_order_is_decided_in_this_method": false, "net_moment_μB_per_formula_unit": 0.0, "site_moments_μB": {"Ce": [0.98, -0.98]}, "with_spin_orbit": {"sizes_of_spin_moments_μB": {"Ce": 0.97}}, "without_it_on_the_same_k_points": {"sizes_of_spin_moments_μB": {"Ce": 0.96}}, "list_of_orders": [{"order": "spins opposed in 1/4 of the Ce–Ce pairs at 4.47 Å and none at 10.02 Å", "energy_meV_per_magnetic_atom": -188}, {"order": "the ground state's order (spins opposed in all of the Ce–Ce pairs at 4.47 Å and none at 10.02 Å)", "energy_meV_per_magnetic_atom": -187}, {"order": "spins opposed in half of the Ce–Ce pairs at 4.47 Å and none at 10.02 Å", "energy_meV_per_magnetic_atom": -187}, {"order": "spins opposed in none of the Ce–Ce pairs at 4.47 Å and all at 10.02 Å", "energy_meV_per_magnetic_atom": -2.3}, {"order": "parallel spins", "energy_meV_per_magnetic_atom": 0}]}, "ground_state": {"method": "r²SCAN+rVV10", "program": "dft", "energy_above_hull_meV_per_atom": 0}, "notes_on_the_results": {"notes": ["By their coarse meshes of k-points, the list's energies can be several meV off.", "The magnetic order is undecided, since the states that were compared may fill their orbitals differently. The values are for the one that ends lowest. Spins are opposed in all of the Ce–Ce pairs at 4.48 Å and in none at 6.33 Å. The spins form alternating (110) layers, 3.2 Å apart.", "This is the lowest state found from nine collinear starts. The list's distances and energies, per Ce, are from rougher runs with fewer k-points, on the structure relaxed from parallel spins. With the two compared states relaxed and with the full k-points, this state lies 179 meV per Ce below parallel spins. The order that is lowest in the list was relaxed too, and ended clearly higher. The list leaves out further states, from −0.8 up.", "In our runs on such 4f spins, the parallel order and the best opposed one mostly lie within a few meV, so a difference this large probably comes from another filling of the 4f orbitals. So the order is in doubt.", "Spin–orbit coupling takes the ground state's density of states at the Fermi level from 0.38 to 0.00 per eV per atom."]}}